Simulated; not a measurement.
{"formula": "Y2ScRhGa3Ge2", "space_group": "Amm2", "property": "relaxed structure and formation energy", "method": {"name": "r²SCAN", "program": "dft", "known_error": "On alloys and other crystals with few anions or none in our tests, it missed measured formation enthalpies by 0.05 eV per atom and volumes by 1.5% on average. Its competing phases and elements may have used any of our builds. Put on one zero, their energies agreed within 0.13 meV per atom in nine of ten, but about one magnetic run in fifty ended in another state."}, "notes": ["A learned potential took the relaxation's first steps, and DFT finished it. No distortion of lower symmetry was looked for, except any that an order of spins or orbitals brings, so the crystal may be unstable against one.", "The hull is built from a list of measured and predicted phases of these elements, in the same method. Most of those were relaxed by a learned potential and then loosely by DFT, which in a few left the potential's cell as it was.", "In our tests the cohesive energies of 22 transition metals missed by 0.4 eV per atom on average, and a compound carries its elements' errors in proportion.", "The states at the Fermi level are averaged over about 0.1 eV.", "A label such as Ga1 counts that element's sites, in the structure's order.", "Our list of phases has no other structure of this formula, so none was compared."], "values": {"formation_energy_eV_per_atom": -0.878, "energy_above_hull_meV_per_atom": 4, "cohesive_energy_eV_per_atom": 4.65, "band_gap_eV": 0.0, "states_at_fermi_level_per_eV_per_atom": 0.25, "unenhanced_sommerfeld_coefficient_mJ_per_K2_per_mol_of_atoms": 0.58, "density_g_per_cm3": 6.69, "volume_Å3_per_atom": 18.76, "magnetic_order": "none", "dimensions_of_bonding": 3, "is_polar": true, "nearest_neighbours_Å": {"Rh–Ga": 2.6, "Ga–Ge": 2.65, "Sc–Rh": 2.71, "Y–Rh": 2.87}, "neighbours": {"Y": "1 Rh at 2.87 Å, 4 Ge (2 at 2.95 and 2 at 2.98 Å), 6 Ga (2 at 3.18, 2 at 3.19 and 2 at 3.25 Å), 2 Sc at 3.55 and 3.60 Å and 2 Y at 3.61 Å", "Sc": "1 Rh at 2.71 Å, 4 Ge at 2.88 Å, 6 Ga (4 at 3.18 and 2 at 3.26 Å) and 4 Y (2 at 3.55 and 2 at 3.60 Å)", "Rh": "6 Ga (4 at 2.60 and 2 at 2.68 Å), 1 Sc at 2.71 Å and 2 Y at 2.87 Å", "Ga1": "2 Ge at 2.65 Å, 2 Rh at 2.68 Å, 2 Ga at 2.79 Å, 4 Y at 3.19 Å and 2 Sc at 3.26 Å", "Ga2": "2 Rh at 2.60 Å, 2 Ge at 2.67 and 2.76 Å, 2 Ga at 2.75 and 2.79 Å, 4 Y (2 at 3.18 and 2 at 3.25 Å) and 2 Sc at 3.18 Å", "Ge": "3 Ga (1 at 2.65, 1 at 2.67 and 1 at 2.76 Å), 2 Sc at 2.88 Å and 4 Y (2 at 2.95 and 2 at 2.98 Å)"}, "shortest_distances_of_other_pairs_Å": {"Ge–Ge": 3.77}, "lowest_mixture_of_other_formulas": [{"formula": "Y3RhGa3Ge2", "space_group": "P-62m", "share_of_atoms": 0.667, "formation_energy_eV_per_atom": -0.899, "structure_is_from": "Alexandria"}, {"formula": "Sc3RhGa3Ge2", "space_group": "P-62m", "share_of_atoms": 0.333, "formation_energy_eV_per_atom": -0.847, "structure_is_from": "OQMD"}], "energy_above_that_mixture_meV_per_atom": 4}, "structure": {"cell": {"a": 4.155, "b": 11.77, "c": 6.906}, "sites": [["Y", "4d", 0, 0.2058, 0], ["Sc", "2a", 0, 0, 0.3861], ["Rh", "2a", 0, 0, 0.7783], ["Ga", "2b", 0.5, 0, 0.0227], ["Ga", "4e", 0.5, 0.1168, 0.6718], ["Ge", "4e", 0.5, 0.1601, 0.2929]], "relaxed_in": "r²SCAN", "before_relaxation": {"source": "a calculated one from the Open Quantum Materials Database", "space_group": "Amm2", "cell": {"a": 4.167, "b": 11.855, "c": 6.933}, "sites": [["Y", "4d", 0, 0.206, 0], ["Sc", "2a", 0, 0, 0.3837], ["Rh", "2a", 0, 0, 0.7804], ["Ga", "2b", 0.5, 0, 0.0289], ["Ga", "4e", 0.5, 0.1164, 0.6717], ["Ge", "4e", 0.5, 0.161, 0.2941]]}}, "notes_on_the_results": {"notes": ["The formation energy is relative to hcp Y (ferromagnetic in r²SCAN, unlike the real metal; the moments lower that metal by about 40 meV per Y atom), hcp Sc (ferromagnetic in r²SCAN, unlike the real metal; the moments lower that metal by about 40 meV per Sc atom), fcc Rh, α-Ga and diamond Ge.", "No lower state came from starting with parallel or opposed spins."]}, "run_times": {"relaxation_and_ground_state": ["The learned potential PET-MAD, first guess at the structure, which DFT may not use (9 atoms): 10 s on 4 vCPUs (AMD EPYC).", "r²SCAN single point, 9 runs (9 atoms): from 13 s (250 k-points, light settings) to 33 s (540 k-points) on 4 vCPUs (AMD EPYC), summing to 3.1 min.", "r²SCAN single point, 5 runs (18 atoms, spin-polarised, light settings): from 18 s (5×5×5 k-mesh) to 27 s (144 k-points) on 16 vCPUs (AMD EPYC), summing to 1.7 min.", "r²SCAN relaxation (9 atoms, 224 k-points, 6 steps): 14 s on 16 vCPUs (AMD EPYC).", "r²SCAN single point with band energies (9 atoms, 288 k-points, bands at 233 k-points): 14 s on 16 vCPUs (AMD EPYC).", "Together these used 48 vCPU-minutes."]}}